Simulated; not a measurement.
{"formula": "ScAl(BO3)2", "space_group": "R-3", "property": "spin–orbit splittings at the band edges", "method": {"name": "r²SCAN with spin–orbit coupling", "program": "dft", "known_error": "In our tests on 11 semiconductors with no atom heavier than tellurium, r²SCAN's split-off energies were typically 5% under the measured ones (in Carrier and Wei, arXiv:cond-mat/0403409), while its gaps are usually too narrow, and its spin splittings have had only one test against measurement (Sakano et al., arXiv:1205.3005)."}, "notes": ["The bands, and so the gap, were made self-consistent with spin–orbit coupling, with no atom moved.", "The crystal has an inversion, which with time reversal keeps every level twofold, so no band's spins are split.", "Coordinates of k are in the reciprocal axes of the conventional cell.", "The remaining notes are on the crystal's structure and ground state.", "The gap in r²SCAN is typically 20 to 30% too narrow, by our tests."], "values": {"r²SCAN_gap_without_the_coupling_eV": 4.97, "r²SCAN_gap_with_the_coupling_eV": 4.97, "valence_top_at": "Γ", "conduction_bottom_at": "zone-boundary point k = (0, 0.5, 1)", "valence_spin_splitting_meV": 0, "valence_spin_splitting_coefficient_α_eV_Å": 0, "conduction_spin_splitting_meV": 0, "conduction_spin_splitting_coefficient_α_eV_Å": 0}, "structure": {"cell": {"a": 4.603, "c": 14.594}, "sites": [["Sc", "3a", 0, 0, 0], ["Al", "3b", 0, 0, 0.5], ["B", "6c", 0, 0, 0.2425], ["O", "18f", 0.0226, 0.3097, 0.2443]], "relaxed_in": "r²SCAN", "starting_structure": "a calculated one, made by putting other elements into a structure from the Materials Project or the Crystallography Open Database and relaxing it with the learned potential PET-OMat"}, "ground_state": {"method": "r²SCAN", "program": "dft", "energy_above_hull_meV_per_atom": 2, "magnetic_order": "none"}, "notes_on_the_results": {"notes": ["Without the coupling, neither edge is a threefold level that lies clear of the other bands, so no split-off energy is given."]}, "run_times": {"this_property": ["r²SCAN+SOC single point with band energies (10 atoms, 100 k-points, with a search for the band edges over many further k-points): 7 s on 16 vCPUs (AMD EPYC)."]}}